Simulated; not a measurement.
{"film": "amorphous In–Ga–Zn oxide (In:Ga:Zn = 1:3:2)", "defect": "an oxygen vacancy", "method": "Plane-wave PAW DFT in VASP 6.6.1, with the potentials In_d, Ga_d_GW, Zn, O and H, at 450 eV, in a periodic amorphous cell of about 72 metal atoms, made self-consistent at the one k-point (¼, ¼, ¼). Each run begins with a rough one in PBEsol, which in a charged cell gives a BRMIX warning, as it starts from neutral atoms. Every run is a single point at a structure that r²SCAN relaxed in our DFT code, in a cell that a learned potential had quenched. A defect's structure is a minimum from a search about one site. It needn't be the lowest there, nor its charge the stable one. The cell has one defect for about 100 O, and a uniform background cancels any charge. Its O are matched to the perfect film's by the least movement, which also names any vacant site, and a distance from the defect is from the nearest of that site and its H. r²SCAN and LAK are meta-GGAs, and HSE06 is a screened hybrid. A quadrupole coupling, as NMR sees it, is C_Q = eQV_zz/h, where V_zz is the largest principal value in size of the electric field gradient at the nucleus, with the atoms at rest and no spin. η is that tensor's asymmetry, from 0 to 1, and near 1 the sign of C_Q means little. Q is 2.85783 for ²H, −25.58 for ¹⁷O, 772 for ¹¹⁵In, 107 for ⁷¹Ga and 122 for ⁶⁷Zn, in mb (Pyykkö, Mol. Phys. 116, 1328, 2018), the last good to 8%. The cores are frozen, so their polarisation is left out. The atoms described are any H, any hydroxyl's O, the nearest metal to any H on metal and, where electrons are trapped, the nearby metal or pair of metals whose spheres gain most s electrons in r²SCAN. Beside an H, those must also match the metals that hold the electrons in our DFT code. If that leaves no O or no metal, the most changed one is added, which is that within 4 Å whose 1s level the defect moves most, up or down. In, Ga and Zn count as bonded to O within 2.65, 2.35 and 2.5 Å, and to H within 2.45, 2.2 and 2.25, and H to O within 1.3.", "film's_making": "The film is modelled by 8 cubic, periodic and stoichiometric cells of 168 atoms, with no surface and no hydrogen of their own. A learned potential cooled each from a melt, at 10 K/ps from 1,900 to 700 K, at no pressure. r²SCAN relaxed the cells to zero pressure, though a cube keeps a shear stress of about 1 GPa, and aged them: it put a vacancy (neutral, and +2) or a proton at each O, or a hydride beside each metal atom, relaxed, undid that and relaxed again, and kept any form that was over 0.04 eV lower with no O–O or metal–metal bond. A wider search can still find lower ones. A sputtered or ALD film isn't made so, and its structure may differ.", "known_errors": "Against PySCF's r²SCAN with all electrons in 11 small molecules, the gradients at In, Ga and Zn were on average 10 to 12% too small with the usual potentials, and 2 to 4% with semicore ones, which free the next s and p shells. With either they were about 4% too small at O, and 3% too large at H. In four cells of amorphous InGaZnO₄, semicore potentials raised In's by 10%, Ga's by 9% and Zn's by 4%. No value here is corrected for that. In five defects' cells with the usual potentials, a cutoff of 600 eV or four k-points moved an element's in r²SCAN by under 1% on average. No larger cell was tried, and no second code has repeated a film.", "lab_check": "Against seven measured couplings of Zn, Ga and O in crystalline oxides and hydroxides, r²SCAN's median miss was 20%, which misses our bar of 15%, LAK's 20% and HSE06's 18%. r²SCAN's were 20 to 26% too small at three Ga, 43% at the one Zn, and up to 17% too large at three O. With semicore potentials, which we tried afterwards, its median miss was 18%. We found none at In or H, or in a film.", "series": "Quadrupole couplings: oxygen vacancies in amorphous In–Ga–Zn oxide (In:Ga:Zn = 1:3:2)", "cell": {"name": "cell 4, site 145", "atoms_with_no_defect": "In12 Ga36 Zn24 O96", "side_Å": 12.92, "film's_density_g/cm³": 5.48}, "charge": "+2", "metals_about_the_vacant_site_in_the_perfect_film": "In2Ga", "atoms_within_4_Å_of_the_defect_or_described_below,_by_their_numbers_in_this_cell,_xyz_in_Å": "the vacant site: 0.00 0.00 0.00; O 122: -0.27 1.28 0.84; Ga 46: 1.26 0.51 1.42; Ga 16: -2.03 0.64 1.06; In 1: -0.54 2.03 -1.13; O 108: 2.42 -0.20 0.17; O 123: -0.85 -1.44 -1.78; O 113: -2.17 -1.15 0.97; O 125: -2.48 1.32 -0.58; In 4: 1.22 -1.88 -1.94; Ga 24: -2.06 -2.14 -0.58; O 158: 1.06 -0.60 2.84; O 112: 1.71 2.41 -1.28; O 148: -0.67 1.11 -2.98; Ga 38: 2.77 0.86 -1.46; O 153: 1.27 -3.04 -0.19; O 95: 1.93 -0.10 -2.75; O 116: 2.07 2.20 1.91; Ga 44: -1.46 -0.56 -3.26; O 128: -2.63 1.13 2.72", "about_this_form": ["The film doesn't go back once this defect is undone, so its changes include a lasting rearrangement."], "nuclei": [{"nucleus": "¹⁷O of atom 108", "is": "the most changed O within 4 Å", "neighbours_(and_how_many_O_each_metal_has)": "Ga at 1.85 Å (4 O), Ga at 1.94 Å (4 O), Ga at 1.98 Å (4 O)", "from_the_defect_Å": 2.43, "in_the_perfect_film": "Ga at 1.88 Å (4 O), Ga at 1.91 Å (4 O), Ga at 1.96 Å (5 O)", "moved_from_there_Å": 0.38, "in_the_perfect_film_in_r²SCAN": {"C_Q_MHz": 4.59, "η": 0.62}, "C_Q_MHz": {"r²SCAN": 5.01, "LAK": 4.74, "HSE06": 5.19}, "η": {"r²SCAN": 0.15, "LAK": 0.17, "HSE06": 0.14}}, {"nucleus": "⁷¹Ga of atom 46", "is": "the most changed metal within 4 Å", "neighbours": "O at 1.81, 1.81, 1.85 and 1.94 Å; nearest metal Ga at 2.99 Å", "from_the_defect_Å": 1.97, "in_the_perfect_film": "O at 1.85, 1.85, 1.96, 1.99 and 2.07 Å; nearest metal Zn at 2.88 Å", "moved_from_there_Å": 0.22, "in_the_perfect_film_in_r²SCAN": {"C_Q_MHz": -15.7, "η": 0.17}, "C_Q_MHz": {"r²SCAN": 18.6, "LAK": 18.7, "HSE06": 19.4}, "η": {"r²SCAN": 0.34, "LAK": 0.33, "HSE06": 0.33}}], "other_atoms_within_4_Å": {"columns": "the atom (and its neighbours), its distance from the defect in Å, C_Q in MHz in the perfect film in r²SCAN, the same here in r²SCAN, LAK and HSE06, and η here in r²SCAN", "rows": ["O 122 (InGa2, was InGa2Zn) 1.55 -3.00 3.67 3.31 3.92 0.44", "Ga 16 (4 O) 2.38 19.4 20.5 20.6 21.5 0.42", "In 1 (5 O, was 6 O) 2.38 -271 -131 -129 -140 0.85", "O 123 (InGa2) 2.45 5.91 5.45 5.01 5.71 0.32", "O 113 (Ga2Zn) 2.64 -4.42 4.50 4.06 4.72 0.73", "O 125 (InGa2) 2.87 5.61 4.87 4.54 5.08 0.08", "In 4 (5 O) 2.97 -214 -187 -186 -199 0.57", "Ga 24 (4 O) 3.03 19.9 15.0 15.0 15.6 0.57", "O 158 (Ga2Zn) 3.09 5.68 5.38 5.02 5.58 0.95", "O 112 (InGa2Zn) 3.22 -1.82 -2.12 -2.06 -2.20 0.20", "O 148 (InGa2) 3.25 5.28 5.82 5.47 6.03 0.10", "Ga 38 (4 O) 3.25 -15.0 26.6 26.8 27.5 0.77", "O 153 (InZn2, was InZn3) 3.30 -3.15 3.06 2.80 3.21 0.26", "O 95 (InGaZn) 3.36 4.35 5.69 5.38 5.89 0.37", "O 116 (Ga2Zn2) 3.57 -2.10 2.01 1.92 2.09 0.56", "Ga 44 (4 O) 3.62 13.8 -13.0 -12.9 -13.6 0.75", "O 128 (InGa2) 3.95 5.37 4.73 4.37 4.94 0.36"]}, "run_times": ["r²SCAN ground state, with core levels and field gradients, in VASP, 2 runs (167 to 168 atoms): 647 to 820 s each on 16 vCPUs (Intel Xeon).", "LAK ground state, with core levels and field gradients, in VASP (167 atoms): 783 s on 16 vCPUs (AMD EPYC).", "HSE06 ground state, with core levels and field gradients, in VASP (167 atoms): 2,870 s on 16 vCPUs (Intel Xeon)."]}